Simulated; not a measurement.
{"fragment": "B", "formula": "B", "face": "TaSi₂(10-12)", "about": "Part of a survey of atoms and small clusters of C, B, Si and P, some with N or O, which a precursor or co-reactant might leave in the thermal atomic layer deposition of TaSi2 on itself. The slab was cut from the crystal at rev-vdW-DF2's lattice (a = 4.800, c = 6.586 Å), and is 7.6 Å thick, with its lowest 52% of atoms held and Si outermost. In rev-vdW-DF2 it had the lowest surface energy of 24 endings of 6 low-index faces that aren't polar, each in its smallest cell, at chemical potentials midway between those of the film's equilibria with its two neighbouring solids. In rev-vdW-DF2's tests of this slab with Cl, CO and an adatom, a finer k-mesh than the energies' moved an energy of adsorption by up to 0.009 eV (0.6%), a wider cell (where the site was the same) by 0.01 eV (0.7%), and more held layers by 0.06 eV (3.8%), where the percentages are of those energies' mean size.", "method": "Plane-wave PAW DFT. rev-vdW-DF2 made the structures and vibrations, from starts that learned potentials proposed, and r²SCAN+rVV10, optB88-vdW and RPBE are single points on those structures. optB88-vdW is close kin to rev-vdW-DF2, so their agreement shows little, and RPBE has no dispersion, so it binds large fragments too weakly. A star marks what is adsorbed. Each fragment is alone in its cell on a clean face, where a film that grows is crowded and rough. Energies are electronic, with no zero-point energy unless they say so. The slab is Ta27Si60, with its lowest 45 atoms held, in a cell of 1.53 nm² by 20 Å, with a dipole correction. Its k-mesh is 2×2 shifted for structures and 3×3 shifted for energies, which are extrapolated from a Gaussian smearing of 0.2 eV. Each energy had a search for lower electronic states. rev-vdW-DF2's also tested for a magnet, and the other methods have spin only where it found one. Free molecules and solids were relaxed in rev-vdW-DF2 too, in cells and meshes of their own, and each method has one cutoff for them and the slab. Atoms count as bonded within 1.22 times the sum of their covalent radii plus 0.1 Å, and hollows of different stacking aren't told apart. Wavenumbers are with the slab held still, so by the reduced mass the stretch of a bond to one of its atoms is too low, by up to about half where that atom is much the lighter.", "search": "The learned potential PET-MAD relaxed 32 starts, which were made by docking it at random sites. Another learned potential relaxed 48 more starts. DFT relaxed 2 of the proposed structures.", "known_errors": ["Against 9 binding energies of H, O and small molecules on Ru, Rh and Ir, derived from measurements, the mean absolute error was 0.33 eV (29% of the mean size) in rev-vdW-DF2, 0.49 (43%) in r²SCAN+rVV10, 0.33 (29%) in optB88-vdW and 0.29 (25%) in RPBE. In rev-vdW-DF2, all of them were too strong. RPBE's error is mostly that of NH₃ and two alkanes, which it binds too weakly or not at all. In rev-vdW-DF2, 7 differences between them of over 0.2 eV (0.61 on average) were 25% off, and 100% had the right sign. So rev-vdW-DF2 missed our pass mark (0.2 eV and 25%, with differences under 50% off and 85% right in sign). Trends between faces are barely tested. No measured case had a halogen, a precursor or a large ligand, or was on Mo or a compound.", "No measured case had B, Si, P, a bare cluster or a C–C scission, and the error in an energy of formation grows with each atom.", "A random 75 early fragments were searched again, about three times as hard and from another seed. In rev-vdW-DF2 that found a state over 0.1 eV lower (3% of a mean formation energy) in 6 of them, by at most 0.8 eV. The larger ones among them had had about 50 to 65 starts on PET-MAD, where later ones have 112."], "formation_energy_eV": {"reaction": "BH3(g) → B* + 1.5 H2(g)", "rev-vdW-DF2": -0.99, "r²SCAN+rVV10": -0.97, "optB88-vdW": -0.85, "RPBE": -0.77, "range": "0.22 eV, 25% of their mean size (0.14 eV without RPBE)", "signs": "agree"}, "in_rev-vdW-DF2": {"bonded": "B to 3 Si and 3 Ta", "bonds_to_the_slab_Å": {"B1–Si(s)": [1.97, 2.01, 2.03], "B1–Ta(s)": [2.44, 2.56, 2.63]}, "bader_charge_e": -1.74, "work_function_eV": {"clean": 4.94, "with_it": 4.85}, "d_band_centre_of_the_bonded_atoms_when_clean_eV": 0.61, "largest_move_of_a_slab_atom_Å": 0.37, "wavenumbers_cm-1": "359 564 623", "poses_and_their_eV_above_it_on_the_structures_mesh": [["B to 3 Si and 3 Ta", 0.0], ["B to 3 Si and 3 Ta", 0.06]], "structure_Å": "B1 0.00 0.00 -0.30; Si(s) 0.25 -0.16 -2.25; Ta(s) -2.13 -1.24 -1.20; Ta(s) 0.98 2.20 -1.17; Ta(s) 2.32 -0.59 -0.75; Si(s) -1.55 1.28 -0.25; Si(s) 0.11 -1.97 0.18"}, "run_times": ["a search for a fragment's poses with the learned potential PET-MAD (88 atoms): 53 s on 16 vCPUs (AMD EPYC).", "relaxations with a learned potential, and not DFT (88 atoms): 2 s on one shared H100.", "rev-vdW-DF2 relaxation of a slab, 3 runs (87 to 88 atoms): 36 to 459 s each on 16 vCPUs (AMD EPYC, Intel Xeon).", "rev-vdW-DF2 single point on a slab, with a search for lower electronic states, 3 runs (87 to 88 atoms): 28 to 739 s each on 16 vCPUs (AMD EPYC, Intel Xeon).", "r²SCAN+rVV10 single point on a slab, with a search for lower electronic states, 2 runs (87 to 88 atoms): 180 to 214 s each on 16 vCPUs (AMD EPYC, Intel Xeon).", "optB88-vdW single point on a slab, with a search for lower electronic states, 2 runs (87 to 88 atoms): 69 to 92 s each on 16 vCPUs (AMD EPYC).", "RPBE single point on a slab, with a search for lower electronic states, 2 runs (87 to 88 atoms): 30 to 91 s each on 16 vCPUs (AMD EPYC, Intel Xeon).", "rev-vdW-DF2 force constants of an adsorbate by finite differences in the DFT code (88 atoms): 161 s on 16 vCPUs (Intel Xeon)."]}